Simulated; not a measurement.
{"material": "amorphous Hf₈₇Ti₁₃ oxide", "family": "amorphous high-κ oxides", "design": {"base": "Hf", "second": "Ti", "second_percent": 13, "third": null, "third_percent": 0, "fourth": null, "fourth_percent": 0, "nitrogen": 0}, "nominal_atomic_percent": {"Hf": 29.0, "O": 66.67, "Ti": 4.33}, "method": "One cell of this glass, which learned potentials quenched from the melt and DFT then relaxed. One cell's values scatter about the glass's. Springs kept the hot anions from pairing. So fast a quench leaves more disorder than a real glass has, and the composition may really crystallise or unmix. VASP then calculated the cells in r²SCAN+rVV10 at one k-point, without spin. A cell counts as relaxed if no force is over 0.15 eV/Å. A learned potential proposes how the ions follow a strain or a field, and directions in which it slides are pinned. That can leave one cell's modulus a fifth too high. The moduli are Voigt's averages, an upper bound. Neighbours are counted within 1.32 times the cation's usual distance to its three nearest anions, and their means are over the cations. The mean bond length averages each kind of bond's median. The formation energy is from the elements' crystals and molecules, whose runs had their own cutoff and k-meshes, with no correction. The electrons' responses are plain r²SCAN's. The spectrum is of independent electrons on a finer mesh, with the empty bands raised by HSE06's shift. Tauc's line is fitted where α is 30,000 to 200,000 per cm, and no gap is given where it ends well below the cells' lowest transitions. The index is at 633 nm, from ε∞ in a finite field, with that spectrum's dispersion.", "check_against_measurements": {"summary": "Against measurements on dense films and bulk glasses of oxides and oxynitrides, this method's mean error, and its root-mean-square error in a change, were: density 1% low and 5% (45 cases); Young's modulus 18% low and 21% (29 cases); index 1% high and 3% (34 cases); dielectric constant κ 3% low and 37% (76 cases); Tauc gap 13% low and 23% (31 cases, and 1 with no value). Over amorphous materials of all sorts, they were 1% high and 2% for 50 bond lengths, and 1% high and 13% for 53 coordination numbers. No formation energy or thermal conductivity was compared.", "properties": {"density": {"bar": "met", "least_change_taken_as_resolved": "12%"}, "Young's modulus": {"bar": "missed, with an error in a change of 21% (23% among films), against a bar of 11% and 64% for predicting no change", "least_change_taken_as_resolved": "26%"}, "refractive index": {"bar": "missed, with an error in a change of 4.1% among films, against a bar of 3.5% and 19% for predicting no change", "least_change_taken_as_resolved": "7%"}, "dielectric constant κ": {"bar": "missed, with an error in a change of 37% (45% among films), against a bar of 15% and 90% for predicting no change", "least_change_taken_as_resolved": "57%"}, "Tauc gap": {"bar": "missed, with an error in a change of 23%, against a bar of 9% and 39% for predicting no change", "least_change_taken_as_resolved": "26%"}, "mean bond length": {"bar": "missed, with an error in a change of 2.7% among films, against a bar of 2% and 22% for predicting no change", "least_change_taken_as_resolved": "4%"}, "mean coordination number": {"bar": "missed, with an error in a change of 13% (15% among films), against a bar of 10% and 69% for predicting no change", "least_change_taken_as_resolved": "17%"}}}, "atoms_in_the_cell": {"Hf": 29, "O": 68, "Ti": 5}, "density_g_per_cm3": 8.579, "youngs_modulus_gpa": 133.127, "mean_coordination": 6.265, "mean_bond_length_angstrom": 2.096, "formation_energy_ev_per_atom": -3.661, "static_dielectric_constant": 19.838, "refractive_index": 2.122, "tauc_gap_ev": 4.431, "bulk_modulus_gpa": 134.11, "shear_modulus_gpa": 49.877, "electronic_dielectric_constant": 4.352, "hse06_gap_between_levels_at_gamma_ev": 4.14, "failures": [], "structure_from_the_learned_potential": {"cubic_cell_side_angstrom": 10.84, "positions_angstrom": {"Hf": [[1.168, 5.036, 1.34], [10.714, 2.216, 8.325], [8.559, 4.607, 4.806], [4.107, 6.369, 1.339], [6.11, 2.296, 4.56], [3.427, 2.544, 1.531], [3.328, 3.269, 7.068], [2.427, 9.855, 1.988], [9.056, 8.055, 5.268], [1.248, 5.905, 4.665], [9.14, 0.734, 5.837], [0.773, 2.492, 4.415], [3.946, 8.048, 4.253], [2.644, 10.587, 8.939], [7.721, 6.943, 7.844], [5.261, 8.498, 9.63], [9.537, 10.17, 2.938], [0.35, 5.334, 8.296], [0.688, 8.616, 6.883], [1.986, 7.529, 10.022], [7.149, 1.409, 1.011], [9.316, 6.692, 2.132], [10.54, 0.5, 0.084], [3.657, 7.096, 7.144], [8.715, 4.634, 10.29], [6.833, 4.51, 2.044], [5.203, 5.174, 9.308], [4.868, 1.586, 9.592], [4.466, 4.88, 4.375]], "O": [[9.682, 3.973, 8.516], [0.339, 6.001, 2.91], [4.872, 3.355, 5.81], [2.437, 9.493, 10.817], [6.57, 4.379, 4.3], [4.74, 6.556, 5.496], [5.691, 7.855, 0.615], [7.995, 2.432, 5.373], [3.332, 8.564, 8.607], [7.623, 3.328, 0.435], [4.532, 9.12, 6.131], [7.255, 8.79, 9.098], [10.35, 9.792, 5.78], [5.837, 8.862, 3.893], [3.907, 6.736, 10.092], [8.44, 6.619, 4.012], [0.834, 0.616, 9.177], [5.445, 5.959, 2.798], [7.828, 5.974, 0.92], [7.206, 10.757, 6.881], [3.554, 1.272, 7.755], [10.757, 6.955, 5.813], [8.412, 5.811, 6.425], [10.182, 2.323, 10.398], [6.955, 2.313, 2.747], [1.439, 3.216, 2.551], [6.954, 0.99, 9.712], [3.891, 8.41, 2.251], [2.077, 10.145, 6.937], [5.564, 7.052, 8.169], [3.025, 6.185, 3.468], [2.313, 7.606, 5.586], [3.083, 4.496, 0.953], [3.11, 0.739, 2.234], [6.154, 10.525, 1.468], [9.258, 10.151, 9.917], [4.901, 3.308, 8.628], [9.169, 0.919, 7.916], [9.375, 8.308, 7.535], [2.062, 6.937, 1.103], [7.168, 8.179, 6.169], [3.698, 5.208, 7.767], [2.47, 1.692, 5.294], [10.185, 8.393, 3.468], [5.236, 2.2, 0.626], [1.627, 6.854, 7.855], [10.241, 1.07, 3.952], [9.439, 6.446, 9.142], [8.148, 10.152, 4.509], [1.387, 3.604, 7.901], [2.789, 9.831, 4.197], [8.93, 0.538, 1.382], [8.718, 4.55, 2.823], [4.762, 10.411, 9.393], [0.478, 10.436, 1.773], [2.529, 4.453, 5.371], [4.507, 3.193, 3.142], [8.13, 8.673, 2.041], [3.042, 1.502, 10.395], [10.146, 5.08, 0.741], [5.457, 5.001, 0.42], [7.164, 5.265, 8.996], [5.157, 0.561, 5.12], [1.192, 5.552, 10.005], [10.763, 1.922, 6.292], [0.613, 8.798, 9.004], [10.259, 7.848, 0.415], [10.684, 4.254, 4.922]], "Ti": [[9.75, 8.335, 9.651], [6.339, 8.888, 2.045], [3.287, 0.079, 5.619], [7.829, 10.654, 8.647], [6.253, 9.666, 5.582]]}}, "structure_relaxed_by_dft": {"cubic_cell_side_angstrom": 10.798, "positions_angstrom": {"Hf": [[1.153, 4.997, 1.299], [10.691, 2.236, 8.285], [8.521, 4.563, 4.786], [4.084, 6.327, 1.331], [6.087, 2.279, 4.548], [3.404, 2.524, 1.509], [3.317, 3.264, 7.058], [2.406, 9.791, 1.997], [9.017, 7.903, 5.272], [1.259, 5.869, 4.636], [9.106, 0.737, 5.816], [0.786, 2.483, 4.407], [3.957, 8.0, 4.226], [2.605, 10.546, 8.928], [7.682, 6.93, 7.855], [5.22, 8.483, 9.611], [9.506, 10.111, 2.966], [0.303, 5.361, 8.18], [0.68, 8.605, 6.85], [1.953, 7.493, 9.98], [7.11, 1.396, 1.016], [9.294, 6.64, 2.099], [10.474, 0.582, 0.141], [3.645, 7.098, 7.112], [8.703, 4.557, 10.227], [6.803, 4.485, 2.031], [5.177, 5.162, 9.268], [4.847, 1.588, 9.557], [4.454, 4.843, 4.359]], "O": [[9.628, 3.971, 8.414], [0.349, 5.967, 2.887], [4.855, 3.334, 5.795], [2.456, 9.438, 10.787], [6.541, 4.352, 4.286], [4.725, 6.52, 5.477], [5.687, 7.786, 0.604], [7.978, 2.441, 5.36], [3.326, 8.55, 8.571], [7.575, 3.303, 0.431], [4.519, 9.08, 6.094], [7.227, 8.774, 9.08], [10.254, 9.714, 5.7], [5.84, 8.804, 3.863], [3.881, 6.721, 10.052], [8.364, 6.557, 3.959], [0.821, 0.666, 9.209], [5.43, 5.946, 2.798], [7.793, 5.935, 0.906], [7.179, 10.732, 6.867], [3.523, 1.277, 7.75], [10.735, 6.864, 5.861], [8.409, 5.867, 6.373], [10.076, 2.406, 10.36], [6.929, 2.289, 2.747], [1.424, 3.186, 2.519], [6.933, 1.01, 9.67], [3.885, 8.356, 2.225], [2.055, 10.121, 6.911], [5.546, 7.039, 8.153], [3.02, 6.146, 3.444], [2.297, 7.574, 5.552], [3.068, 4.464, 0.91], [3.078, 0.725, 2.236], [6.127, 10.446, 1.422], [9.242, 10.14, 9.914], [4.888, 3.302, 8.584], [9.165, 0.907, 7.893], [9.362, 8.293, 7.54], [2.045, 6.887, 1.102], [7.154, 8.17, 6.171], [3.678, 5.203, 7.733], [2.474, 1.669, 5.265], [10.128, 8.307, 3.485], [5.216, 2.174, 0.64], [1.628, 6.87, 7.84], [10.213, 1.066, 3.947], [9.396, 6.428, 9.116], [8.036, 10.2, 4.459], [1.378, 3.625, 7.849], [2.775, 9.771, 4.176], [8.888, 0.54, 1.428], [8.701, 4.489, 2.815], [4.722, 10.387, 9.381], [0.464, 10.381, 1.773], [2.513, 4.403, 5.333], [4.506, 3.177, 3.12], [8.131, 8.631, 2.01], [3.012, 1.534, 10.379], [10.084, 5.067, 0.743], [5.435, 4.97, 0.419], [7.14, 5.229, 8.949], [5.139, 0.545, 5.102], [1.145, 5.528, 9.924], [10.74, 1.912, 6.268], [0.64, 8.831, 8.958], [10.287, 7.816, 0.399], [10.643, 4.241, 4.91]], "Ti": [[9.736, 8.342, 9.617], [6.336, 8.819, 2.02], [3.287, 0.058, 5.597], [7.812, 10.626, 8.618], [6.269, 9.649, 5.528]]}}, "run_times": ["melt and quench on the learned potential PET-MAD-S 1.6 (with VASP's single points, to correct its pressure), 6 runs (99 to 102 atoms): 4,747 to 11,078 s each on 4 vCPUs (AMD EPYC).", "r²SCAN+rVV10 relaxation in VASP, 6 runs (99 to 102 atoms): 330 to 897 s each on 16 vCPUs (AMD EPYC, Intel Xeon).", "r²SCAN response to a field in VASP, 4 runs (99 to 102 atoms): 1,627 to 2,556 s each on 16 vCPUs (AMD EPYC).", "r²SCAN+rVV10 force constants in VASP, 4 runs (99 to 102 atoms): 710 to 2,202 s each on 16 vCPUs (AMD EPYC, Intel Xeon).", "r²SCAN+rVV10 elastic constants in VASP, 6 runs (99 to 102 atoms): 1,058 to 2,728 s each on 16 vCPUs (AMD EPYC, Intel Xeon).", "HSE06 levels in VASP, 4 runs (99 to 102 atoms): 176 to 468 s each on 16 vCPUs (AMD EPYC, Intel Xeon).", "r²SCAN optical spectrum in VASP, 4 runs (99 to 102 atoms): 603 to 1,171 s each on 16 vCPUs (AMD EPYC, Intel Xeon)."]}